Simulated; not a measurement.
{"formula": "InNbSeS", "space_group": "P3m1", "property": "Bader charges", "method": {"name": "r²SCAN, with Bader's analysis of the density", "program": "our DFT code", "known_error": "In our tests on over 100 crystals, our DFT code's and VASP's mean charges of an element differed by 0.01 e in the median, and by about 0.3 e at most, in perchlorates, where our DFT code's match a calculation with all the electrons."}, "notes": ["A Bader charge is not an oxidation state: in a salt it's usually smaller, and in an alloy it also counts how the atoms share the space.", "Our own script averages the atoms' charges, and gives any maximum of the density on a bond between two like atoms of a non-metal or metalloid to those atoms.", "Electrons between the atoms, as in an electride, count as an atom's unless the density has a maximum there."], "values": {"mean_charges_e": {"In": 0.36, "Nb": 1.5, "Se": -0.84, "S": -1.02}, "mean_basin_volumes_Å3": {"In": 28.3, "Nb": 13.5, "Se": 25.1, "S": 22.5}}, "structure": {"cell": {"a": 3.385, "c": 9.011}, "sites": [["In", "1a", 0, 0, 0], ["Nb", "1b", "1/3", "2/3", 0.4773], ["Se", "1a", 0, 0, 0.6651], ["S", "1a", 0, 0, 0.3079]], "relaxed_in": "r²SCAN", "starting_structure": "a calculated one from the Open Quantum Materials Database"}, "ground_state": {"method": "r²SCAN", "program": "our DFT code", "energy_above_hull_meV_per_atom": 27, "magnetic_order": "none"}, "run_times": {"this_property": ["Our DFT code, r²SCAN single point with Bader charges (4 atoms, 3,087 k-points): 33 s on 4 vCPUs (AMD EPYC)."]}}